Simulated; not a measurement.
{"formula": "Cu2ZnIn2S5", "space_group": "Cm", "property": "vacancy", "of": {"defect": "In vacancy", "site": ["In", "2a", 0.8025, 0, 0.8183], "ends_as": "Cu on In's site beside a vacancy of Cu", "charge": 0}, "method": {"name": "r²SCAN supercell, relaxed in a fixed cell", "program": "dft", "known_error": "In 25 pure metals the vacancy's energy was 0.3 eV from the measured one on average and up to 1.1 eV off, and five vacancies other than O's in compounds with a gap were 0.2 to 1.1 eV too low; no alloy or metallic compound was checked, and of magnetic compounds only two oxides, whose O vacancies were 0.3 and 0.9 eV too high."}, "notes": ["It is in a supercell of 60 atoms that repeats every 11.0 Å.", "In the compound the chemical potential of In is at most its element's, and wherever it is lower, the vacancy costs less by as much.", "This functional tends to spread holes that may really be localised, with a distortion and a deep level, and no starting structure was made to localise a single one.", "Only the neutral defect was calculated, though in a crystal with a gap a charged one may cost less.", "An element's sites are numbered in the order in which the structure lists them.", "The remaining notes are on the crystal's structure and ground state.", "r²SCAN puts Cu's and Ag's filled d levels too high, so such a compound's gap is typically 0.6 to 1.1 eV too narrow, and can close."], "caution": "Some of these results are doubtful; see the notes after them.", "values": {"formation_energy_with_its_atom_put_in_its_element_eV": 1.41, "the_same_with_no_atom_moved_eV": 2.94, "element_as": "tetragonal In (space group I4/mmm)", "change_of_net_moment_muB": null}, "structure": {"cell": {"a": 20.263, "b": 3.91, "c": 5.477, "beta": 105.68}, "sites": [["Cu", "2a", 0, 0, 0], ["Cu", "2a", 0.1998, 0, 0.2017], ["Zn", "2a", 0.4062, 0, 0.4154], ["In", "2a", 0.5965, 0, 0.6031], ["In", "2a", 0.8025, 0, 0.8183], ["S", "2a", 0.1005, 0, 0.3269], ["S", "2a", 0.3004, 0, 0.5311], ["S", "2a", 0.4963, 0, 0.7749], ["S", "2a", 0.7001, 0, 0.98], ["S", "2a", 0.9073, 0, 0.1755]], "relaxed_in": "r²SCAN", "starting_structure": "a calculated one from the Materials Project"}, "ground_state": {"method": "r²SCAN", "program": "dft", "energy_above_hull_meV_per_atom": 12, "magnetic_order": "none"}, "notes_on_the_results": {"notes": ["Of the sites that DFT relaxed, the cheapest is In2.", "Relaxing moves the nearest atoms: 4 S by 0.15 to 0.25 Å inwards. One Cu atom moves into the empty site and leaves its own, so the defect is an antisite beside a vacancy of Cu. The distances that shorten by 0.4 Å or more, to under 3.6 Å, are 2 Cu–S from 4.67 to 2.33 Å and 1 Cu–S from 6.08 to 2.32 Å.", "It has a moment of 1.25 μB. This cell's electrons don't divide between the spins in whole numbers, as a lone defect's would, so its moment is unsure. The crystal's gap in r²SCAN is 0.32 eV, and the vacancy leaves 3.0 holes in the valence band or near it. Electrons or holes crowd the band of so small a cell, and an estimate of that, 0.90 eV, has been taken off the energy. Even so, the vacancy's energy can lie 0.5 eV from a lone one's.", "A learned potential (PET-OMat) gave DFT its first guesses, and found no other low minimum by pushing the atoms around this vacancy. 14 further starting structures for DFT had a new bond between two of the vacancy's anions, or one anion moved into the empty site. Those gave no clearly lower form. The potential also relaxed nearby atoms of other elements into the empty site. Only its lowest result was a further starting structure for DFT, with one Cu moved in from 3.9 Å away. That led to the lowest form. No run began with a new bond between the anions around the site that the Cu left, which might lower the form with the moved Cu. A form with the site still empty could persist behind a barrier, which wasn't calculated. Such a starting structure might lower another site too. Such a search can miss a still lower form. Also relaxed: In2 from its first guess, 0.64 eV higher (its largest move is In's 0.17 Å); In1 from its first guess, 1.50 eV higher (its largest move is S's 0.17 Å); In2 from a starting structure with bonded anions, 2.36 eV higher (its largest move is S's 0.98 Å and its shortest new contact is S–S at 2.18 Å); In2 from a starting structure with bonded anions, 2.53 eV higher; In1 from a starting structure with bonded anions, 2.54 eV higher; In1 from a starting structure with bonded anions, 2.79 eV higher. Part of that comparison is only on the relaxation's coarser k-points."]}, "run_times": {"this_property": ["The learned potential PET-OMat, relaxations of a supercell with a vacancy (59 atoms, 2 defect positions): 27 s on 16 vCPUs (AMD EPYC).", "r²SCAN relaxation in a fixed cell, 29 runs (59 atoms, 8 k-points): from 30 s (7 steps) to 2.2 min (19 steps) on 16 vCPUs, summing to 32 min.", "r²SCAN single point, 51 runs (59 atoms, spin-polarised): from 20 s to 3.6 min (both of those: 8 k-points) on 16 vCPUs, summing to 62 min.", "r²SCAN single point, 7 runs: from 10 s (10 atoms, 48 k-points) to 5.2 min (59 atoms, 8 k-points, spin-polarised) on 4 vCPUs (Intel Xeon), summing to 22 min.", "r²SCAN single point (59 atoms, 48 k-points, spin-polarised): 13 min on 16 vCPUs (Intel Xeon).", "r²SCAN relaxation in a fixed cell, 2 runs (8 k-points): 2.7 min (60 atoms, 5 steps) and 6.5 min (59 atoms, 4 steps) on 4 vCPUs (Intel Xeon).", "r²SCAN relaxation in a fixed cell (59 atoms, 8 k-points, spin-polarised, 4 steps): 2.6 min on 16 vCPUs (Intel Xeon).", "Together these used 32 vCPU-hours.", "Its runs, timed or not, include those on the perfect crystal, but not any shared ones behind its element's energy.", "Besides those, the learned potential PET-OMat, relaxations with an atom of another element moved into the empty site: 5 min on 16 vCPUs (Intel Xeon), for 64 vacancies at once."]}}